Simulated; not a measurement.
{"film": "amorphous In₂O₃", "defect": "one added H", "method": "Plane-wave PAW DFT in VASP 6.6.1, with the potentials In_d, Ga_d_GW, Zn, O and H, at 450 eV, in a periodic amorphous cell of about 72 metal atoms, made self-consistent at the one k-point (¼, ¼, ¼). Each run begins with a rough one in PBEsol, which in a charged cell gives a BRMIX warning, as it starts from neutral atoms. Every run is a single point at a structure that r²SCAN relaxed in our DFT code, in a cell that a learned potential had quenched. A defect's structure is a minimum from a search about one site. It needn't be the lowest there, nor its charge the stable one. The cell has one defect for about 100 O, and a uniform background cancels any charge. Its O are matched to the perfect film's by the least movement, which also names any vacant site, and a distance from the defect is from the nearest of that site and its H. r²SCAN and LAK are meta-GGAs, and HSE06 is a screened hybrid. A shift is a core electron's binding energy, as XPS sees it, less its element's mean in the perfect cell. An initial-state shift has no hole, and is that of the depth of r²SCAN's 1s level, for the metals too. A shift with the hole comes from the cost in total energy of taking an electron from one atom's O 1s, In 3d, Ga 2p or Zn 2p shell and out of the cell, while the valence electrons relax, without spin, and the atoms and the other core electrons are held. That cost less the 1s level's depth is set against its mean over eight O, or two atoms of that metal, drawn at random from the perfect cell, and the difference is added to the initial-state shift. A defect's cell is aligned with the perfect one on the levels of the half of the atoms that lie furthest from the defect. The atoms described are any hydroxyl's O, the nearest metal to any H on metal and, where electrons are trapped, the nearby metal or pair of metals whose spheres gain most s electrons in r²SCAN. Beside an H, those must also match the metals that hold the electrons in our DFT code. If that leaves no O or no metal, the most changed one is added, which is that within 4 Å whose 1s level the defect moves most, up or down. In, Ga and Zn count as bonded to O within 2.65, 2.35 and 2.5 Å, and to H within 2.45, 2.2 and 2.25, and H to O within 1.3.", "film's_making": "The film is modelled by 7 cubic, periodic and stoichiometric cells of 180 atoms, with no surface and no hydrogen of their own. A learned potential cooled each from a melt, at 30 K/ps from 1,900 to 700 K, at no pressure. Most compositions were cooled more slowly, but those like this one then tend to crystallise. 5 more of this film's cells were dropped for beginning to crystallise. r²SCAN relaxed the cells to zero pressure, though a cube keeps a shear stress of about 1 GPa, and aged them: it put a vacancy (neutral, and +2) or a proton at each O, or a hydride beside each metal atom, relaxed, undid that and relaxed again, and kept any form that was over 0.04 eV lower with no O–O or metal–metal bond. A wider search can still find lower ones. A sputtered or ALD film isn't made so, and its structure may differ.", "known_errors": "An initial-state shift can have the wrong sign beside a defect: in our first 450 or so defects, r²SCAN's hole added 0.4 to 1.0 eV at a hydroxyl, and took 0.3 to 1.0 eV from a metal with trapped electrons, 0.2 ± 0.1 from a hydride's metal and 0.1 ± 0.2 from an O beside a vacancy. Beside a charged defect that was alone, with no free carriers, the shifts would be roughly 0.2 eV higher for each positive charge and lower for each negative one, which can be 100% of them, and that isn't added. The few drawn atoms leave the zero of the shifts with a hole unsure by about 0.04 eV, or 8% of a shift of 0.5 eV. In five defects' cells, a cutoff of 600 eV or four k-points moved r²SCAN's shifts by at most 0.01 eV, or 2% of their mean size. Between gases, such shifts were within about 5% of those of PySCF with all electrons, though each metal had only two or three gases. No larger cell was tried, and no second code has repeated a film.", "lab_check": "Against hydroxyls' measured O 1s shifts in eight crystalline hydroxides and oxyhydroxides, r²SCAN's were 14% (0.16 eV) off on average, mostly too small, which passes our bar of 25%. LAK's and HSE06's were 12% off. In amorphous InGaZnO₄, ZnGa₂O₄ and ZnAl₂O₄, seven separations of O 1s from a metal's line, less the same in that metal's own oxide, were 92% (0.23 eV) off in r²SCAN, which misses that bar, though the sources themselves scatter by 0.1 to 0.3 eV. The shifts of metal–metal bonds in GaSe and InSe had the right sign and were 33% too small, but are too few for a test. No shift at a vacancy or a hydride was checked.", "series": "XPS shifts: added H atoms in amorphous In₂O₃", "cell": {"name": "cell 1, site 115", "atoms_with_no_defect": "In72 O108", "side_Å": 13.46, "film's_density_g/cm³": 6.77}, "charge": "−1", "hydrogen_is": "a hydroxyl", "atoms_within_4_Å_of_the_defect_or_described_below,_by_their_numbers_in_this_cell,_xyz_in_Å": "H 180: 0.00 0.00 0.00; O 162: -0.24 0.39 -0.86; O 108: 1.13 0.68 1.70; O 175: -0.85 -1.72 1.73; O 91: 1.68 -2.09 -0.20; In 4: -1.50 2.20 -0.49; In 37: 1.43 1.30 -2.12; In 50: 2.69 -0.57 0.92; In 16: -1.48 -0.56 -2.49; O 100: -2.58 1.35 1.15; O 115: 2.99 0.85 -0.60; In 15: 0.10 -0.60 3.16; In 20: 0.59 -3.13 1.21; O 127: 0.27 3.01 -1.65; O 167: -0.31 3.39 0.87; O 72: -2.98 -1.50 -1.12; O 118: -2.86 1.12 -1.80; O 147: 1.84 -1.76 2.52; O 106: -0.08 0.57 -3.58; O 130: 2.24 -0.66 -2.78; O 76: -0.71 -2.64 -2.44; In 38: 0.97 2.60 2.44; In 29: -3.72 -0.24 0.46; In 2: 1.44 -2.92 -2.06; In 13: 3.17 -3.39 -4.35", "about_this_form": ["This form is a minimum in r²SCAN, but not in HSE06. Relaxing it in HSE06 in our DFT code led to another structure, with a move of 1.1 Å and a formation energy about 0.7 eV lower. All values here, HSE06's included, are at r²SCAN's structure.", "In r²SCAN this form's highest filled level lies over the conduction edge or within 0.3 eV of it, so in a larger cell the band may take its electrons.", "Its H is bonded as at charge +1, and metals nearby trap the two further electrons. Except in Ga-rich films with no In, such forms nearly always lie over their site's form at +1 in HSE06, even with the Fermi level at the conduction edge.", "The film doesn't go back once this defect is undone, so its changes include a lasting rearrangement."], "atoms": [{"line": "O 1s of atom 162", "is": "a hydroxyl's O", "neighbours_(and_how_many_O_each_metal_has)": "In at 2.23 Å (6 O), In at 2.26 Å (6 O), In at 2.29 Å (6 O); H at 0.973 Å", "from_the_defect_Å": 0.97, "in_the_perfect_film": "In at 2.09 Å (4 O), In at 2.19 Å (6 O), In at 2.22 Å (5 O)", "moved_from_there_Å": 3.42, "initial-state_shift_in_r²SCAN_eV": 0.59, "of_which_the_change_from_the_perfect_film_eV": 0.82, "shift_with_the_hole_eV": {"r²SCAN": 1.4, "LAK": 1.53, "HSE06": 1.38}}, {"line": "In 3d of atom 2", "is": "a metal with a share of the trapped electrons", "neighbours": "O at 2.05, 2.20, 2.30 and 2.50 Å; nearest metal In at 2.90 Å", "from_the_defect_Å": 3.86, "in_the_perfect_film": "O at 2.00, 2.05, 2.18, 2.23 and 2.50 Å; nearest metal In at 3.34 Å", "moved_from_there_Å": 0.35, "s_electrons_gained_in_r²SCAN": 0.14, "initial-state_shift_in_r²SCAN_eV": 0.29, "of_which_the_change_from_the_perfect_film_eV": 0.08, "shift_with_the_hole_eV": {"r²SCAN": -0.39, "LAK": -0.43, "HSE06": -0.45}}, {"line": "In 3d of atom 13", "is": "a metal with a share of the trapped electrons", "neighbours": "O at 2.18, 2.22, 2.24, 2.32 and 2.36 Å; nearest metal In at 2.90 Å", "from_the_defect_Å": 6.36, "in_the_perfect_film": "O at 2.09, 2.15, 2.18, 2.21, 2.22 and 2.24 Å; nearest metal In at 2.96 Å", "moved_from_there_Å": 0.32, "s_electrons_gained_in_r²SCAN": 0.08, "initial-state_shift_in_r²SCAN_eV": 0.35, "of_which_the_change_from_the_perfect_film_eV": 0.57, "shift_with_the_hole_eV": {"r²SCAN": -0.24, "LAK": -0.27, "HSE06": -0.31}}], "other_atoms_within_4_Å": {"columns": "the atom (and its neighbours), its distance from the defect in Å, its initial-state shift in r²SCAN, and the change in that from the perfect film, in eV", "rows": ["O 108 (In3, was In4) 2.15 -0.60 -0.58", "O 175 (In3, was In4) 2.59 -0.36 -0.32", "O 91 (In3) 2.69 -0.21 -0.16", "In 4 (6 O, was 5 O) 2.71 -0.07 -0.17", "In 37 (6 O, was 5 O) 2.87 -0.19 0.05", "In 50 (6 O, was 5 O) 2.90 0.02 0.17", "In 16 (6 O, was 5 O) 2.95 -0.28 -0.05", "O 100 (In3) 3.14 -0.12 0.03", "O 115 (In4, was In3) 3.17 0.25 0.20", "In 15 (5 O, was 6 O) 3.22 -0.10 -0.35", "In 20 (5 O, was 6 O) 3.41 -0.04 0.17", "O 127 (In4) 3.45 -0.10 -0.22", "O 167 (In4) 3.51 0.07 -0.05", "O 72 (In4, was In3) 3.51 0.11 0.11", "O 118 (In4, was In3) 3.56 -0.77 -0.54", "O 147 (In4) 3.58 -0.13 -0.02", "O 106 (In4) 3.62 -0.23 -0.15", "O 130 (In4) 3.63 -0.03 -0.27", "O 76 (In4) 3.67 0.24 0.26", "In 38 (6 O) 3.69 -0.47 -0.33", "In 29 (5 O) 3.75 0.12 0.20"]}, "initial-state_shifts_in_r²SCAN_of_the_cell's_107_O_other_than_a_hydroxyl's": {"mean_change_from_the_perfect_film_of_the_13_within_4_Å_eV": -0.13, "greatest_eV": {"here": 0.82, "at_the_same_sites_in_the_perfect_film": 0.79}, "number_over_+0.8_eV": {"here": 1, "at_the_same_sites_in_the_perfect_film": 0}}, "rough_addition_to_the_shifts_beside_the_defect_if_it_were_alone,_with_no_background_or_free_carriers,_as_a_point_charge_in_the_film's_calculated_static_permittivity_eV": -0.16, "mean_seconds_for_one_hole_on_16_vCPUs,_with_the_last_two_starting_from_r²SCAN's_orbitals": {"the start in PBEsol": 266, "r²SCAN": 422, "LAK": 596, "HSE06": 2674}, "run_times": ["r²SCAN ground state, with core levels and field gradients, in VASP, 2 runs (180 to 181 atoms): 614 to 620 s each on 16 vCPUs (AMD EPYC, Intel Xeon).", "single points with a core hole in r²SCAN, then LAK, then HSE06, in VASP, 3 runs (181 atoms): 3,413 to 4,458 s each on 16 vCPUs (AMD EPYC).", "LAK ground state, with core levels and field gradients, in VASP (181 atoms): 708 s on 16 vCPUs (Intel Xeon).", "HSE06 ground state, with core levels and field gradients, in VASP (181 atoms): 2,523 s on 16 vCPUs (Intel Xeon)."]}